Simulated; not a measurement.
{"formula": "Zn2GaTaN4", "space_group": "Pmn2_1", "property": "lattice thermal conductivity", "of": {"temperature_K": 600}, "method": {"name": "the phonons' Boltzmann equation with three-phonon, four-phonon and isotope scattering, and wave-like tunnelling between branches, on forces from r²SCAN", "program": "The DFT code, phono3py 4.13 and FourPhonon 1.3, with our own scripts for the force constants", "known_error": "In our test of r²SCAN near 300 K on 44 crystals that are bonded in three dimensions, it lay typically 13% above single crystals' measured values and 50% above polycrystals', and one in ten was off by a factor of 2."}, "notes": ["The conductivity is a mean over directions, for the perfect lattice as it is at 0 K, whether or not that survives to this temperature.", "The force constants were fitted to the forces in 86 randomly displaced supercells, with Born charges found by perturbation theory with r²SCAN.", "The strongest bonds set the cubic forces' share, which says little of a loosely held atom.", "The carriers' medians are weighted by the heat that each mode carries, and that of the free path needn't be the product of the other two. These medians follow whichever modes still carry the heat, so more scattering can raise them.", "Branches are counted from the lowest at each wavevector.", "The phonons' mesh has 441 wavevectors, and a listed mode's share of the heat is that of all its equivalent wavevectors together. The modes nearest Γ also stand for the longer waves that the mesh misses, so their shares, and those of the lowest frequencies, depend on the mesh.", "Tunnelling between branches is in the conductivity, and is left out of the shares of the heat and of the medians.", "The crystal is taken as perfectly ordered, and any mixing of its elements on one kind of site, as in a solid solution, would usually lower the conductivity, and greatly if their masses differ widely.", "Wavevectors q are in the reciprocal axes of the conventional cell.", "The values leave out spin–orbit coupling.", "The remaining notes are on the crystal's structure and ground state.", "The gap in r²SCAN is typically 20 to 30% too narrow, by our tests."], "structure": {"cell": {"a": 6.546, "b": 5.661, "c": 5.277}, "sites": [["Zn", "4b", 0.2498, 0.1685, 0], ["Ga", "2a", 0, 0.6732, -0.0002], ["Ta", "2a", 0, 0.3335, 0.5006], ["N", "2a", 0, 0.3498, 0.134], ["N", "2a", 0, 0.6536, 0.6306], ["N", "4b", 0.2503, 0.1735, 0.6117]], "relaxed_in": "r²SCAN", "starting_structure": "a calculated one from the Alexandria database"}, "values": {"conductivity_W_per_m_K": 18, "conductivity_by_axis_W_per_m_K": {"a": 18, "b": 16, "c": 19}, "isotopically_pure_conductivity_W_per_m_K": 18, "conductivity_in_100_nm_grains_W_per_m_K": 8.9, "conductivity_by_axis_within_one_100_nm_grain_W_per_m_K": {"a": 9.1, "b": 7.6, "c": 9.9}, "frequency_below_which_heat_is_carried_in_100_nm_grains_cm-1": {"50%": 88, "90%": 169}, "percent_of_heat_by_the_lowest_three_branches_in_100_nm_grains": 64, "lattice_thermal_diffusivity_mm2_per_s": 5.6, "isochoric_heat_capacity_MJ_per_m3_K": 3.11, "heat_carriers": {"median_free_path_nm": 110, "median_speed_km_per_s": 2.9, "median_lifetime_ps": 31, "percent_of_heat_capacity_that_carries_half_the_heat": 0.88}, "frequency_below_which_heat_is_carried_cm-1": {"50%": 64, "90%": 146}, "percent_of_heat_by_frequency_cm-1": {"0 to 40": 20, "40 to 60": 25, "60 to 80": 21, "80 to 100": 13, "100 to 120": 6, "120 to 140": 3, "140 to 160": 4, "160 to 180": 3, "over 180": 4}, "percent_of_heat_by_branch": {"1": 30, "2": 29, "3": 21, "4": 3, "5": 2, "6": 1, "7 to 48": 13}, "modes_that_carry_the_most_heat": [{"branch": 3, "at": "q = (1/7, 0, 0)", "equivalent_wavevectors": 2, "frequency_cm-1": 45, "speed_km_per_s": 6.0, "lifetime_ps": 77, "percent_of_heat": 2.7}, {"branch": 3, "at": "q = (1/7, 0, 1/9)", "equivalent_wavevectors": 4, "frequency_cm-1": 60, "speed_km_per_s": 5.7, "lifetime_ps": 43, "percent_of_heat": 2.4}, {"branch": 2, "at": "q = (1/7, 1/7, 1/9)", "equivalent_wavevectors": 8, "frequency_cm-1": 41, "speed_km_per_s": 3.1, "lifetime_ps": 74, "percent_of_heat": 2.3}, {"branch": 3, "at": "q = (0, 1/7, 0)", "equivalent_wavevectors": 2, "frequency_cm-1": 49, "speed_km_per_s": 5.7, "lifetime_ps": 59, "percent_of_heat": 2.3}, {"branch": 1, "at": "q = (1/7, 1/7, 1/9)", "equivalent_wavevectors": 8, "frequency_cm-1": 40, "speed_km_per_s": 3.1, "lifetime_ps": 72, "percent_of_heat": 2.2}, {"branch": 3, "at": "q = (0, 1/7, 1/9)", "equivalent_wavevectors": 4, "frequency_cm-1": 63, "speed_km_per_s": 5.5, "lifetime_ps": 37, "percent_of_heat": 2.0}, {"branch": 3, "at": "q = (1/7, 1/7, 1/9)", "equivalent_wavevectors": 8, "frequency_cm-1": 76, "speed_km_per_s": 5.4, "lifetime_ps": 22, "percent_of_heat": 2.0}, {"branch": 2, "at": "q = (1/7, 1/7, 0)", "equivalent_wavevectors": 4, "frequency_cm-1": 35, "speed_km_per_s": 3.1, "lifetime_ps": 110, "percent_of_heat": 1.9}], "heat_capacity_weighted_anharmonic_linewidth_percent_of_frequency": 1.3, "cubic_forces_at_classical_thermal_displacements_percent_of_harmonic": 22, "four_phonon_percent_of_heat_carrying_phonons_scattering": 11, "tunnelling_percent_of_conductivity": 2}, "ground_state": {"method": "r²SCAN", "program": "dft", "energy_above_hull_meV_per_atom": 2, "magnetic_order": "none"}, "notes_on_the_results": {"notes": ["The conductivity would be 13% higher without four-phonon scattering, and unchanged in the relaxation-time approximation.", "Our own correction for the longest sound waves, which phono3py's mesh samples poorly, gives 14% of the conductivity.", "The grains' walls are taken to scatter every phonon. The conductivity in grains includes 0.31 W/(m K) of tunnelling, which was calculated again with the walls' scattering added to the modes' widths. The values by axis within one grain include tunnelling.", "By the fitted force constants, the lowest optical mode at Γ is 105 cm⁻¹, moving the atoms mostly along a, with 60% of its kinetic energy on Ta and 25% on Ga; and the lowest mode of the waves that double the cell, at q = (0, 1/2, 0), is 69 cm⁻¹, moving the atoms mostly along a, with 46% of its kinetic energy on Ta, 25% on Zn, 18% on Ga and 11% on N. A mode can be low because its atoms are heavy, so these shares needn't show which atom is held most loosely.", "A separate calculation of its harmonic spectrum, by frozen waves, found no imaginary mode at its own wavevectors."]}, "run_times": {"this_property": ["Drawing of randomly displaced supercells: 2 s on 4 vCPUs (Intel Xeon).", "r²SCAN single point, 58 runs: from 7 s (80 atoms, 4 k-points) to 17 s (80 atoms, 2×2×2 k-mesh) on 16 vCPUs (AMD EPYC), summing to 11 min.", "r²SCAN single point, 32 runs: from 17 s (48 atoms, 6 k-points) to 28 s (64 atoms, 4 k-points) on 4 vCPUs (AMD EPYC), summing to 12 min.", "r²SCAN DFPT permittivity and Born charges with their ground state (16 atoms, 48 k-points, further k-points of its own for the field's response): 17 s on 16 vCPUs (AMD EPYC).", "phono3py and FourPhonon, phonon Boltzmann transport with three-phonon scattering and randomly sampled four-phonon processes, after a fit of force constants to given forces (16 atoms, 441 three-phonon q-points): 4.6 min on 16 vCPUs (AMD EPYC).", "Together these used 4.9 vCPU-hours."]}}